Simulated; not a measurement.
{"formula": "BaCuZn3", "space_group": "Cmcm", "property": "Bader charges", "method": {"name": "r²SCAN, with Bader's analysis of the density", "program": "our DFT code", "known_error": "In our tests on over 100 crystals, our DFT code's and VASP's mean charges of an element differed by 0.01 e in the median, and by about 0.3 e at most, in perchlorates, where our DFT code's match a calculation with all the electrons."}, "notes": ["Sites are numbered by element in the order of the structure's list, and are given only where an element's atoms differ by 0.05 e or more.", "A Bader charge is not an oxidation state: in a salt it's usually smaller, and in an alloy it also counts how the atoms share the space.", "Our own script averages the atoms' charges, and gives any maximum of the density on a bond between two like atoms of a non-metal or metalloid to those atoms.", "Electrons between the atoms, as in an electride, count as an atom's unless the density has a maximum there."], "structure": {"cell": {"a": 6.617, "b": 11.741, "c": 5.082}, "sites": [["Ba", "4c", 0, 0.3975, 0.25], ["Cu", "4a", 0, 0, 0], ["Zn", "4c", 0, 0.8029, 0.25], ["Zn", "8g", 0.1989, 0.1485, 0.25]], "relaxed_in": "r²SCAN", "starting_structure": "a calculated one from the Alexandria database"}, "values": {"mean_charges_e": {"Ba": 1.05, "Cu": -0.34, "Zn": -0.24}, "charges_of_unlike_sites_e": {"Zn1": -0.16, "Zn2": -0.28}, "mean_basin_volumes_Å3": {"Ba": 25.7, "Cu": 16.3, "Zn": 18.9}}, "ground_state": {"method": "r²SCAN", "program": "our DFT code", "energy_above_hull_meV_per_atom": 79, "magnetic_order": "none"}, "run_times": {"this_property": ["Our DFT code, r²SCAN single point with Bader charges (10 atoms, 420 k-points): 34 s on 4 vCPUs (AMD EPYC)."]}}